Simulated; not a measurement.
{"formula": "Cr4AsP3", "space_group": "Pmm2", "property": "altermagnetism and spin splitting", "method": {"name": "r²SCAN", "program": "dft", "known_error": "Its classing of a given order agreed with a second analysis for all 137 antiferromagnets in our tests, so it is as sure as the calculated order and structure."}, "notes": ["These values belong to the calculated collinear order, which may well not be the real one, and another order would have others.", "The remaining notes are on the crystal's structure and ground state.", "r²SCAN puts the magnetic metals Cr, Fe and Co too low in energy beside many of their compounds, so one that has been made can seem unstable, most of all where that element is among its competing phases.", "r²SCAN can give a metal moments that are too large, or that the real one lacks, and can choose the wrong order.", "r²SCAN's large moments on Cr made several metals' volumes over 5% too large in our tests."], "values": {"is_altermagnet": false, "largest_spin_moment_within_a_sphere_μB": 2.61, "best_other_order_less_best_altermagnet_meV_per_magnetic_atom": -4.3}, "structure": {"cell": {"a": 3.556, "b": 5.769, "c": 5.86}, "sites": [["Cr", "2g", 0, 0.2592, 0], ["Cr", "2h", 0.5, 0.2614, 0.4813], ["As", "1a", 0, 0, 0.6534], ["P", "1b", 0, 0.5, 0.3388], ["P", "1c", 0.5, 0, 0.1552], ["P", "1d", 0.5, 0.5, 0.8357]], "relaxed_in": "r²SCAN", "starting_structure": "a calculated one from the Open Quantum Materials Database"}, "ground_state": {"method": "r²SCAN", "program": "dft", "energy_above_hull_meV_per_atom": 17, "magnetic_order": "antiferromagnetic"}, "notes_on_the_results": {"notes": ["In the calculated order, spins are opposed in all of the Cr2–Cr2 pairs at 2.75 Å and in all of the Cr1–Cr1 pairs at 2.78 Å. An element's sites are numbered as they come in the structure. The real crystal's pattern can be another.", "It isn't an altermagnet, since a translation takes one spin's atoms to the other's, which makes the two spins' bands the same at every k-point. Of the orders that were searched, the best altermagnet lies 4.3 meV per Cr higher."]}}